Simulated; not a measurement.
{"formula": "SrBi2Ta2O9", "space_group": "Aea2", "property": "lattice thermal conductivity", "of": {"temperature_K": 300}, "method": {"name": "harmonic phonons by finite displacements in r²SCAN", "program": "Our DFT code for the forces and phonopy 4.13 for the interpolation, with our own scripts for the force constants and sums", "known_error": "In our tests of r²SCAN, 11 of 136 crystals with a measured structure had an imaginary mode, and in 7 crystals whose lowest mode was at 20i to 73i cm⁻¹, VASP's lay within 9 cm⁻¹ of it."}, "notes": ["Wavevectors q are in the reciprocal axes of the conventional cell. After ≡ comes the shortest equivalent one.", "The vibrations are calculated without spin–orbit coupling, which can shift them with such heavy atoms."], "caution": "Some of these results are doubtful; see the notes after them.", "values": {"conductivity_W_per_m_K": null}, "structure": {"cell": {"a": 5.554, "b": 25.159, "c": 5.585}, "sites": [["Sr", "4a", 0, 0, 0], ["Bi", "8b", -0.0065, 0.2003, 0.1081], ["Ta", "8b", -0.0004, 0.0833, 0.5016], ["O", "4a", 0, 0, 0.4866], ["O", "8b", -0.0113, 0.158, 0.477], ["O", "8b", 0.2384, 0.076, 0.2304], ["O", "8b", 0.2405, 0.4256, 0.2508], ["O", "8b", 0.2545, 0.2499, 0.8035]], "relaxed_in": "r²SCAN", "starting_structure": "a calculated one from the Open Quantum Materials Database"}, "ground_state": {"method": "r²SCAN", "program": "our DFT code", "energy_above_hull_meV_per_atom": 5, "magnetic_order": "none"}, "notes_on_the_results": {"notes": ["No conductivity was calculated, since the Boltzmann equation needs every phonon to be real.", "There are imaginary modes at 2 of the 6 wavevectors that were calculated. The lowest calculated mode is 66i cm⁻¹ at the zone-boundary point q = (0, 0, 1) ≡ (0, 1, 0). It has 68% of its kinetic energy on O and 31% on Bi. O moves furthest. So the crystal would distort at 0 K, unless zero-point motion prevents it. Heat can make such a structure stable, which harmonic phonons can't show.", "The remaining notes are on the crystal's structure and ground state.", "The crystal lies 5 meV per atom above another structure of this formula, a measured one (COD 1525918) in space group Cmc2_1.", "Without spin–orbit coupling, a wide gap in r²SCAN of an oxide of Bi is typically within about 10% of the measured edge of absorption."]}, "run_times": {"this_property": ["Our DFT code, r²SCAN single point (28 atoms, 72 k-points): 73 s on 4 vCPUs (AMD EPYC).", "Our DFT code, r²SCAN single point, 193 runs: from 19 s (28 atoms, 72 k-points) to 1.9 min (56 atoms, 36 k-points) on 16 vCPUs, summing to 3.6 h.", "Our DFT code, r²SCAN DFPT permittivity and Born charges with their ground state (28 atoms, 48 k-points, further k-points of its own for the field's response): 57 s on 16 vCPUs (AMD EPYC).", "phonopy, phonon spectrum and thermal properties from given force constants (28 atoms): 7 s on 4 vCPUs (AMD EPYC).", "phonopy, phonon density of states from given force constants (28 atoms): 3 s on 4 vCPUs (AMD EPYC).", "Together these used 58 vCPU-hours."]}}